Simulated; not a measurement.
{"formula": "Ag2SeBr5", "space_group": "Cmcm", "property": "optical response and colour of a metal", "method": {"name": "r²SCAN+rVV10", "program": "dft", "known_error": "In our tests on 21 metals, its reflectance near 633 nm missed the measured one by 4 percentage points in the median, but by 19 to 28 in copper, TiN and AuAl₂, and in an earlier test by 38 in VN."}, "notes": ["The spectrum is that of independent particles, without local fields or spin–orbit coupling. The free electrons' damping isn't calculated, but taken as 0.1 eV. The transitions between bands are smeared by 0.1 eV, and their lifetimes, which would smooth peaks and dips, are left out.", "A reflectance is a flat surface's at normal incidence, and the colour is that of its mirror reflection in daylight. They and ε are means over polarisations. The film is free-standing and has that mean ε, and the sunlight is AM1.5G. The sphere is far smaller than the wavelength, and a value for a range is a mean over photon energy. The dip is the lowest clear local minimum from 390 to 750 nm, and its place is only rough.", "The lowest plasmon is taken as the first energy at which ε₁ rises through zero with an ε₂ under 2, or under 5 if that zero is sharp. The strongest peak of energy loss can lie far higher."], "caution": "Some of these results are doubtful; see the notes after them.", "structure": {"cell": {"a": 5.789, "b": 12.212, "c": 12.787}, "sites": [["Ag", "8f", 0, 0.1859, 0.0614], ["Se", "4c", 0, 0.7946, 0.25], ["Br", "4c", 0, 0.2882, 0.25], ["Br", "8f", 0, 0.0564, 0.6169], ["Br", "8f", 0, 0.3538, 0.5928]], "relaxed_in": "r²SCAN+rVV10", "starting_structure": "a calculated one from the Alexandria database"}, "values": {"unscreened_plasma_energy_of_free_electrons_eV": 2.69, "least_unscreened_plasma_energy_over_polarisations_eV": 0.11, "polarisation_of_plasmon_and_onset": "along a", "lowest_plasmon_eV": 2.21, "interband_onset_eV": 1.87, "width_of_clear_window_above_plasmon_eV": 0.0, "reflectance_percent": {"450 nm": 31, "550 nm": 27, "633 nm": 34, "650 nm": 35}, "permittivity_at_633_nm": {"ε1": 7.9, "ε2": 2.9}, "dip_in_reflectance": {"wavelength_nm": 520, "reflectance_percent": 26}, "interband_ε2": {"0.5 eV": 0.0, "0.75 eV": 0.02, "1 eV": 0.11, "1.25 eV": 0.21, "1.5 eV": 0.62, "2 eV": 3.2, "3 eV": 9.1, "5 eV": 2.4}, "colour_CIELAB": {"L*": 60, "a*": 8, "b*": -3, "C*": 9}, "sunlight_absorbed_by_an_opaque_piece_percent": 61, "daylight_through_a_10_nm_film_percent": 64, "width_of_hyperbolic_range_eV": 1.57, "absorption_of_a_small_sphere_in_water_um2_per_um3": {"400 to 700 nm": 13, "700 to 1350 nm": 14}, "mean_interband_ε2_from_800_to_2500_nm": 0.18}, "ground_state": {"method": "r²SCAN+rVV10", "program": "dft", "energy_above_hull_meV_per_atom": 67, "magnetic_order": "none"}, "notes_on_the_results": {"notes": ["The free electrons' plasma energy is 2.69 eV (4.7 along a, 0.1 along b and 0.2 along c). The plasmon is given for light polarised along a, where the crystal conducts best. With the transitions between bands, the lowest plasmon lies at 2.21 eV, where that polarisation's ε₁ rises through zero and ε₂, with the free electrons' part, is 1.5. By axis, the lowest plasmons are: 2.21 eV along a, 4.77 eV (a zero at 4.18 eV is too damped) along b and 4.00 eV along c.", "Up to 8 eV, the mean ε₂ of the transitions between bands has local peaks of 9.9 at 2.9 eV and 4.3 at 4.4 eV. For light polarised along a, the ε₂ of the transitions between bands first reaches 1 at 1.87 eV. It is over 1 at the plasmon, so no clear window, in which it would stay under 1, opens there.", "At 633 nm, by axis, ε is −0.99 + 1.5i along a, 11 + 1.1i along b and 14 + 6.2i along c. Depending on the polarisation, it reflects 38% along a, 29% along b and 36% along c, a contrast of 9 points.", "Between 0.5 and 5 eV, a small sphere of it in water absorbs with its most prominent peak at 1.65 eV, where its cross-section for each volume is 49 μm² per μm³ and ε is −3.4 + 1.2i for the polarisation that absorbs most. The sphere's plasmon needs ε₁ near −3.5 and a small ε₂.", "From 0.3 eV, the lowest energy that is looked at, to 1.87 eV the crystal is hyperbolic: ε₁ is negative for one polarisation and positive for another, and in both larger in size than ε₂. The loss matters least at 0.99 eV, where ε is −17 + 2.4i along a, 8.2 + 0.06i along b and 9.4 + 0.08i along c. Its upper end is set by the negative ε₁, and just beyond it ε is −1.3 + 1.4i along a.", "r²SCAN+rVV10 puts the filled d bands of Ag too high, so any transitions from them begin too low, in a true metal by some tenths of an eV. Its free electrons move almost only along one direction. Such a metal often opens a gap by a Peierls distortion, which needs a larger cell or less symmetry than the relaxation allows.", "The remaining notes are on the crystal's structure and ground state.", "The crystal's relaxation moved far from the starting structure.", "In our runs, under 1% of the halogen-rich crystals that began from a measured structure were metals without moments. So the real crystal may distort, split its valences or take moments, and have a gap, though HSE06 seldom opened one in such a metal's own structure."]}, "run_times": {"this_property": ["r²SCAN+rVV10 single point with independent-particle optics (16 atoms, 144 k-points, 213 bands, k·p interpolation between the k-points): 94 s on 16 vCPUs (Intel Xeon)."]}}